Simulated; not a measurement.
{"defect": "interstitial H", "place": "3.4 Å into the Al₀.₂₅Ga₀.₇₅N from interface 1, the metal face, (0001), of Al₀.₂₅Ga₀.₇₅N under SiO₂", "stack": "SiO₂ on the polar faces of Al₀.₂₅Ga₀.₇₅N", "series": ["interstitial H in a stack of SiO₂ on the polar faces of Al₀.₂₅Ga₀.₇₅N, by its depth at interface 1, the metal face, (0001), of Al₀.₂₅Ga₀.₇₅N under SiO₂"], "model": "The clean cell has 266 atoms and is 11.5 × 11.5 Å in the plane. It repeats 12 Å of Al₀.₂₅Ga₀.₇₅N and 13 Å of amorphous SiO₂, with no vacuum. In the plane the Al₀.₂₅Ga₀.₇₅N has r²SCAN's lattice constant of GaN (a = 3.184 Å). About a quarter of each plane's cations are Al, at random, but its band edges are an ordered alloy's. The film is one small, fully bonded network of about 2.3 g/cm³, which stands in for the glass. Interface 1 has nine Ga–O and three Al–O bonds to the film. Interface 2 has seven N–Si and four N–Ga bonds to the film, with four Ga atoms in the film beside it. Both faces' bonding was chosen by counting electrons, to fill every bond and to offset the crystal's polarisation. The cell has one threefold Al atom and three threefold O atoms. The cell began with the bonds of a model of SiO₂ on the polar faces of GaN. That is one of 48 networks that were annealed by switching bonds under a model of springs, with six H atoms on chosen sorts of site. The learned potential PET-MAD relaxed the lowest, and r²SCAN chose among eight for a low energy, a clean gap, a small field in the channel and a usual density. The cell was aged until 47 anneals and pushes with PET-MAD proposed nothing that r²SCAN put 0.01 eV lower. r²SCAN then relaxed its atoms and its period. A real interface has many local structures, and this is only one.", "method": "Plane-wave PAW DFT in our DFT code, with waves that fade out about a cutoff of 510 eV and end at 561, the one k-point (¼, ¼, ¼) and 0.01 eV of Gaussian smearing. The meta-GGA r²SCAN and the screened hybrid HSE06 each relaxed all the atoms, at a fixed lattice. The learned potential PET-MAD, which knows no charge, relaxed 70 starts near this site and proposed 32 forms. Rough neutral single points, and then the relaxed states' orbitals, suggested which charges could be stable with the Fermi level between about -0.3 and 3.9 eV on HSE06's scale below. No charge past ±4 was tried, nor past ±2 in a cell that differs from the clean one only by an O atom or an added H. r²SCAN relaxed the likeliest forms, and some that were built by rule, with the charge +1, 0 or −1. In each charge that it held, it also relaxed any new form among the lowest two that another learned potential found from those forms and 32 or more distortions. That search had two rounds, whose starts and forms are counted together, repeats included. The second had more and other distortions, and handed up to twice as many forms to r²SCAN. HSE06 relaxed the lowest of them and further starts, with the charge +1, 0 or −1. Each charge's lowest state was then solved again, in every functional, with a free spin and a search for lower electronic states. A charge counts only if it stays at the defect. Its periodic images are removed by this study's own solution of Komsa and Pasquarello's model, with a Gaussian charge and a fitted dipole between layers of calculated permittivity, lined up at the far atoms. As a check, HSE06 relaxed each state again in a cell of twice the area, without that search. A layer's band edges are calculated apart, in the same functional on a k-mesh, and lined up by the potential at its inner atoms. They are the bulk material's, and lack a thin layer's confinement, though a monolayer's are those of the lone sheet. A crystal's have r²SCAN's shift from spin–orbit coupling, which nothing else has, and a glass's lie in the tails of its bands. No energy has vibrations or temperature.", "known_errors": "Against 10 measured levels of dangling bonds at Si and SiC under SiO₂, HSE06 was 0.58 eV off on average (28% of the gap). That failed our check, as it did no better between like cases than predicting no change. On Si its +1/0 levels were on average 0.31 eV too low (28%), and its 0/−1 levels 0.13 eV too high (12%). On SiC those of a C adatom over a second-layer C, which may not be the measured centre, were 2.01 eV too high (62%). On the hollow site, which was tried afterwards, its +1/0 level was 0.43 eV too low (13%), and its 0/−1 level 0.92 eV too high (28%). Against 46 measured levels of main-group defects in bulk crystals, placed in the middle of such stacks' channels, HSE06 gave a value for 43, and was 0.13 eV off on average (7% of the gap). That missed our marks, but beat predicting no change between like cases. Against 24 measured levels of transition metals placed likewise, HSE06 was 0.18 eV off on average (13% of the gap). That passed our check. Against 9 measured levels in insulators, which are less surely assigned, HSE06 gave a value for 7, and was 0.54 eV off on average (8% of the insulator's calculated gap), mostly too low. That missed our marks, but beat predicting no change between like cases. Against 36 measured valence offsets at insulators, HSE06 was 0.73 eV off on average (36% of their size), mostly too low. That missed our marks, but beat predicting no change between like cases. HSE06's isotropic hyperfine couplings were a median of 22% from 9 measured ones. That missed our marks, but beat predicting no change between like cases. This stack's HSE06 barrier for holes from Al₀.₂₅Ga₀.₇₅N into amorphous SiO₂, at its (0001) face, is 2.27 eV (70%) under one laboratory's measurement. A 4×4 k-mesh moved r²SCAN's formation energies of seven defects by up to 0.03 eV (about 1%) in a stack on Si that is 12 Å wide, and a Si vacancy's by 0.18 eV (about 5%) in one of 11 Å. The search for forms had one round unless the method says two, and it can miss a lower one, above all in a glass. After one round, a harder search put some charge over 0.1 eV lower in r²SCAN in 18 of 70 random defects, by 0.55 eV on average (19% of those formation energies) and up to 1.3. After two, a third round did so in 8 of 50 others, by 0.47 eV on average (23% of those formation energies) and up to 1.0. A state with fewer than two unpaired electrons had our DFT code's light search for lower electronic states, and its standard one lowered none of 180 such states. In 139 defects, VASP's r²SCAN levels on the same structures differed by 0.02 eV on average (0.8% of the first layer's HSE06 gap).", "notes": ["In HSE06's charge 0 the H is no atom or hydride, but still a proton on an anion, and each electron beyond charge +1 lies on the stack's own atoms beside it.", "In charge +1 it lies 4.6 Å into the Al₀.₂₅Ga₀.₇₅N from interface 1, the metal face, (0001), of Al₀.₂₅Ga₀.₇₅N under SiO₂.", "In charge −1 it lies 5.2 Å into the Al₀.₂₅Ga₀.₇₅N from interface 1, the metal face, (0001), of Al₀.₂₅Ga₀.₇₅N under SiO₂."], "conventions": "Edges, levels and orbitals count from each functional's own valence edge of Al₀.₂₅Ga₀.₇₅N, where that layer comes nearest to the defect. A formation energy has the Fermi level there, and exchanges atoms with H₂ molecules. Atoms keep their numbers in the clean stack. The near atoms' places count from the defect's centre, with z across the layers. Each is at its periodic image nearest that, so a bond may cross the cell's edge. An IAO charge is an atom's charge in our DFT code's intrinsic atomic orbitals. A distortion includes any shift of whole layers against each other, which so small a cell can exaggerate.", "band_edges_eV": {"HSE06": {"Al₀.₂₅Ga₀.₇₅N": {"valence": 0.0, "conduction": 3.72}, "amorphous SiO₂": {"valence": -0.93, "conduction": 6.54}}, "HISS": {"Al₀.₂₅Ga₀.₇₅N": {"valence": 0.0, "conduction": 4.6}, "amorphous SiO₂": {"valence": -1.21, "conduction": 7.33}}, "TASK": {"Al₀.₂₅Ga₀.₇₅N": {"valence": 0.0, "conduction": 3.68}, "amorphous SiO₂": {"valence": -0.83, "conduction": 7.66}}, "r²SCAN": {"Al₀.₂₅Ga₀.₇₅N": {"valence": 0.0, "conduction": 2.9}, "amorphous SiO₂": {"valence": -0.69, "conduction": 5.67}}, "G₀W₀ from HSE06, in the bulk crystal, on HSE06's scale, with no like correction to the defect's levels": {"known_error": "G₀W₀'s edges aren't shown to be better than the hybrids'. It has no vertex terms or vibrations, its gap of Si is 1.41 eV, or 26% over the 1.12 measured at room temperature, and a start from r²SCAN made seven crystals' gaps 6 to 15% narrower.", "Al₀.₂₅Ga₀.₇₅N": {"valence": -0.83, "conduction": 3.65}}}, "lowest held charges as the Fermi level rises through the gap of Al₀.₂₅Ga₀.₇₅N": {"HSE06": ["+1", "−1"], "HISS": ["+1", "−1"], "TASK": ["+1", "−1"], "r²SCAN": ["+1", "−1"]}, "charge_states": [{"charge": "+1", "in_HSE06": {"net_spin_moment_mu_B": 0, "atoms": [{"atom": "H267", "bonds_angstrom": {"N97": 1.014}, "iao_charge": 0.25}, {"atom": "Ga82", "bonds_angstrom": {"N66": 1.876, "N75": 1.878, "N61": 1.883}, "bond_angles_degrees": [117.5, 120.2, 121.7], "iao_charge": 0.86, "iao_charge_in_the_clean_stack": 0.85}, {"atom": "N97", "bonds_angstrom": {"H267": 1.014, "Al106": 1.93, "Ga111": 1.965, "Ga120": 1.986}, "bond_angles_degrees": [90.6, 97.6, 111.4, 115.8, 117.6, 121.4], "iao_charge": -0.84, "iao_charge_in_the_clean_stack": -0.91}], "new_bonds_angstrom": {"N97–H267": 1.01}, "broken_bonds_angstrom": {"Ga82–N97": 2.81}, "largest_move_of_a_host_atom_angstrom": {"within 5 Å": 0.6, "beyond": 0.13}, "included_correction_for_periodic_images_eV": 0.07, "near_atoms_angstrom": {"N97": [0.57, 0.23, -0.25], "Ga120": [-1.24, -0.41, 0.28], "H267": [0.32, 0.56, -1.18], "Ga111": [1.92, -1.17, 0.0], "Al106": [1.08, 2.01, 0.28], "N135": [-1.13, -0.34, 2.24], "N105": [-2.5, 0.83, -0.52], "N104": [-1.67, -2.15, -0.49], "Ga142": [0.72, 0.14, 2.73], "N126": [1.88, -1.22, 1.93], "Ga82": [0.62, 0.03, -3.05], "N121": [1.1, 1.97, 2.19], "N91": [-0.25, 3.11, -0.48], "N96": [1.46, -2.95, -0.6], "Ga114": [-2.07, 2.64, 0.09], "N75": [-1.19, -0.44, -3.14], "Ga108": [-0.35, -3.46, 0.04], "N61": [1.04, 1.87, -3.11], "N66": [1.99, -1.25, -3.17]}}, "change of HSE06's formation energy in a cell of twice the area, eV": 0.06, "higher_forms_without_the_electronic_search": {"HSE06": [{"eV_higher": 0.09, "net_spin_moment_mu_B": 0, "new_bonds_angstrom": {"Ga77–H267": 1.94, "N92–H267": 1.01}, "broken_bonds_angstrom": {"Ga77–N92": 2.87}}], "r²SCAN": [{"eV_higher": 0.08, "net_spin_moment_mu_B": 0, "new_bonds_angstrom": {"Ga77–H267": 1.92, "N92–H267": 1.01}, "broken_bonds_angstrom": {"Ga77–N92": 2.87}}, {"eV_higher": 0.16, "net_spin_moment_mu_B": 0, "new_bonds_angstrom": {"N97–H267": 1.02, "Ga120–H267": 1.9}, "broken_bonds_angstrom": {"N97–Ga120": 2.72}}, {"eV_higher": 0.22, "net_spin_moment_mu_B": 0, "new_bonds_angstrom": {"N99–H267": 1.02, "Ga117–H267": 1.9}, "broken_bonds_angstrom": {"N99–Ga117": 2.65}}, {"eV_higher": 0.32, "net_spin_moment_mu_B": 0, "new_bonds_angstrom": {"N97–H267": 1.03}}]}}, {"charge": "0", "calculated": "with carriers in a trap beside the site", "in_HSE06": {"net_spin_moment_mu_B": 1, "atoms": [{"atom": "H267", "bonds_angstrom": {"N97": 1.011, "Ga120": 1.912}, "bond_angles_degrees": [152.2], "iao_charge": 0.24}, {"atom": "Ga142", "bonds_angstrom": {"N121": 2.043, "N126": 2.045, "N135": 2.062}, "bond_angles_degrees": [105.6, 105.7, 106.2], "iao_charge": 0.65, "iao_charge_in_the_clean_stack": 0.99}, {"atom": "N97", "bonds_angstrom": {"H267": 1.011, "Al106": 1.908, "Ga111": 1.952, "Ga82": 1.968}, "bond_angles_degrees": [96.0, 96.4, 109.8, 116.1, 117.9, 118.7], "iao_charge": -0.84, "iao_charge_in_the_clean_stack": -0.91}, {"atom": "Ga120", "bonds_angstrom": {"N135": 1.862, "N104": 1.864, "N105": 1.867, "H267": 1.912}, "bond_angles_degrees": [82.0, 97.4, 101.5, 118.5, 119.1, 121.1], "iao_charge": 0.85, "iao_charge_in_the_clean_stack": 0.85}, {"atom": "O154", "bonds_angstrom": {"Si178": 1.63, "Al144": 1.77}, "bond_angles_degrees": [144.6], "iao_charge": -0.91, "iao_charge_in_the_clean_stack": -0.86}], "new_bonds_angstrom": {"N97–H267": 1.01, "Ga120–H267": 1.91}, "broken_bonds_angstrom": {"N97–Ga120": 2.85, "Ga142–O154": 2.66}, "largest_move_of_a_host_atom_angstrom": {"within 5 Å": 0.64, "beyond": 0.52}, "hirshfeld_spins": {"Ga142": 0.52}, "hyperfine_couplings_MHz": [{"atom": "Ga142", "isotope": "Ga-69", "isotropic": 4721.3, "principal_values": [4639.7, 4641.9, 4882.3]}, {"atom": "Ga120", "isotope": "Ga-69", "isotropic": 244.6, "principal_values": [232.9, 234.9, 266.1]}, {"atom": "N135", "isotope": "N-14", "isotropic": 59.6, "principal_values": [57.2, 57.4, 64.2]}, {"atom": "O154", "isotope": "O-17", "isotropic": -43.4, "principal_values": [-55.0, -37.8, -37.6]}], "localised_orbitals": [{"eV": 2.43, "spin": "up", "filling": 1.0, "share_on_the_near_atoms": 0.78, "largest_shares": {"Ga142": 0.49, "N135": 0.08}}], "included_correction_for_periodic_images_eV": -0.01, "near_atoms_angstrom": {"H267": [0.0, 0.0, 0.0], "N97": [0.79, 0.23, -0.59], "Ga120": [-1.8, -0.58, 0.26], "Al106": [1.04, 1.99, 0.1], "Ga111": [1.96, -1.2, 0.04], "N135": [-1.33, -0.39, 2.05], "Ga82": [0.55, 0.1, -2.54], "N105": [-2.64, 0.86, -0.6], "Ga142": [0.52, 0.11, 2.8], "N104": [-1.78, -2.25, -0.57], "N126": [1.83, -1.21, 1.95], "N121": [0.98, 1.94, 2.0], "N91": [-0.32, 3.12, -0.54], "N96": [1.41, -2.95, -0.61], "N75": [-1.22, -0.42, -3.11], "Ga114": [-2.13, 2.64, 0.04], "Ga108": [-0.39, -3.46, 0.02], "Al144": [3.45, -0.62, 2.77], "O154": [2.64, -0.41, 4.32], "Si178": [2.71, -0.75, 5.92]}}, "change of HSE06's formation energy in a cell of twice the area, eV": 0.0, "higher_forms_without_the_electronic_search": {"r²SCAN": [{"eV_higher": 0.25, "net_spin_moment_mu_B": 1, "new_bonds_angstrom": {"Ga82–H267": 1.79, "N97–H267": 1.08}, "broken_bonds_angstrom": {"Ga82–N97": 2.87, "Ga142–O154": 2.69}}, {"eV_higher": 0.28, "net_spin_moment_mu_B": 1}, {"eV_higher": 0.34, "net_spin_moment_mu_B": 1, "new_bonds_angstrom": {"Al106–H267": 1.94}}]}}, {"charge": "−1", "in_HSE06": {"net_spin_moment_mu_B": 0, "atoms": [{"atom": "H267", "bonds_angstrom": {"Al84": 1.773, "Al81": 1.792, "Ga83": 1.832}, "bond_angles_degrees": [107.3, 108.5, 109.8], "iao_charge": -0.28}], "new_bonds_angstrom": {"Al81–H267": 1.79, "Ga83–H267": 1.83, "Al84–H267": 1.77}, "largest_move_of_a_host_atom_angstrom": {"within 5 Å": 0.16, "beyond": 0.13}, "localised_orbitals": [{"eV": 1.16, "spin": "both", "filling": 1.0, "share_on_the_near_atoms": 0.8, "largest_shares": {"H267": 0.34, "N66": 0.08, "N65": 0.08, "N71": 0.07}}], "included_correction_for_periodic_images_eV": 0.08, "near_atoms_angstrom": {"N97": [0.57, 0.15, -0.51], "Ga120": [-1.21, -0.41, 0.12], "Al106": [1.01, 1.9, 0.09], "Ga111": [1.9, -1.18, -0.01], "N135": [-1.18, -0.37, 2.13], "Ga82": [0.55, 0.1, -2.49], "Ga142": [0.64, 0.1, 2.56], "N105": [-2.54, 0.83, -0.54], "N104": [-1.71, -2.17, -0.52], "N126": [1.85, -1.24, 1.94], "N121": [1.03, 1.91, 2.05], "N91": [-0.3, 3.11, -0.51], "N96": [1.39, -2.99, -0.5], "N75": [-1.22, -0.42, -3.11], "Ga114": [-2.11, 2.63, 0.04], "Ga108": [-0.41, -3.48, 0.03], "Al81": [1.58, -2.92, -2.44], "H267": [3.18, -2.43, -1.8], "Al84": [3.62, -0.83, -2.43], "Ga83": [4.44, -3.62, -2.4]}}, "change of HSE06's formation energy in a cell of twice the area, eV": 0.02, "higher_forms_without_the_electronic_search": {"HSE06": [{"eV_higher": 0.04, "net_spin_moment_mu_B": 0, "new_bonds_angstrom": {"Al81–H267": 1.75, "Ga82–H267": 1.83, "Ga89–H267": 1.95}, "broken_bonds_angstrom": {"Ga142–O154": 2.68}}], "r²SCAN": [{"eV_higher": 0.05, "net_spin_moment_mu_B": 0, "new_bonds_angstrom": {"Al81–H267": 1.75, "Ga82–H267": 1.82, "Ga89–H267": 1.92}}, {"eV_higher": 0.15, "net_spin_moment_mu_B": 0, "new_bonds_angstrom": {"Ga77–H267": 1.87, "Ga82–H267": 1.83, "Al84–H267": 1.75}, "broken_bonds_angstrom": {"Ga142–O154": 2.5}}, {"eV_higher": 0.18, "net_spin_moment_mu_B": 0, "new_bonds_angstrom": {"Al106–H267": 1.76, "Ga111–H267": 1.88, "Ga117–H267": 1.81}}, {"eV_higher": 0.32, "net_spin_moment_mu_B": 0, "new_bonds_angstrom": {"Ga77–H267": 1.79, "Al79–H267": 1.76, "Ga80–H267": 1.89}}, {"eV_higher": 0.59, "net_spin_moment_mu_B": 0, "new_bonds_angstrom": {"Ga76–H267": 1.77, "Ga77–H267": 1.84, "Ga78–H267": 1.87}}, {"eV_higher": 1.35, "net_spin_moment_mu_B": 0, "new_bonds_angstrom": {"N97–H267": 1.02, "Ga120–H267": 1.93}, "broken_bonds_angstrom": {"N97–Ga120": 2.77, "N126–Ga142": 2.36, "Ga137–O151": 2.56, "Ga142–O154": 2.68}}]}}], "agreement_of_the_functionals": {"formation_energies_of_one_sign": "3 of 3"}, "run_times": ["r²SCAN relaxation in our DFT code, 35 runs (266 to 267 atoms): 43 to 720 s each on 16 vCPUs (AMD EPYC, AMD EPYC 9755, Intel Xeon, Intel Xeon 6975P-C).", "search of the defect's forms with the learned potential PET-MAD, 2 runs (267 atoms): 335 to 556 s each on 16 vCPUs (AMD EPYC, Intel Xeon).", "r²SCAN single point with a search for lower states in our DFT code, 6 runs (266 to 267 atoms): 146 to 935 s each on 16 vCPUs (AMD EPYC, Intel Xeon, Intel Xeon 6975P-C, Intel Xeon Platinum 8488C).", "r²SCAN rough single points on the proposed forms in our DFT code, 8 runs (267 atoms): 84 to 190 s each on 16 vCPUs (AMD EPYC, AMD EPYC 9755, Intel Xeon, Intel Xeon 6975P-C).", "relaxations with a learned potential, and not DFT, 6 runs (267 atoms): 6 to 17 s each on one shared H100.", "HSE06 relaxation in our DFT code, 4 runs (266 to 533 atoms): 25 to 96 s each on one H100.", "HSE06 single point with a search for lower states in our DFT code (266 atoms): 35 s on one H200.", "HSE06 relaxation in our DFT code, 4 runs (267 atoms): 299 to 715 s each on 16 vCPUs (AMD EPYC, Intel Xeon).", "HSE06 relaxation in our DFT code (267 atoms): 458 s on 32 vCPUs (AMD EPYC).", "HSE06 single point with a search for lower states in our DFT code, 5 runs (267 atoms): 757 to 1,264 s each on 32 vCPUs (AMD EPYC, Intel Xeon).", "HISS single point with a search for lower states in our DFT code, 3 runs (267 atoms): 817 to 1,584 s each on 32 vCPUs (AMD EPYC, Intel Xeon).", "HISS single point with a search for lower states in our DFT code (266 atoms): 73 s on one H100.", "TASK single point with a search for lower states in our DFT code, 4 runs (266 to 267 atoms): 122 to 340 s each on 16 vCPUs (AMD EPYC, Intel Xeon).", "HSE06 relaxation in our DFT code (532 atoms): 41 s on one H200."]}